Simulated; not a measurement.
{"formula": "Ca3Zn2Sb4", "space_group": "C2/m", "property": "electric field gradients and quadrupole couplings", "method": {"name": "r²SCAN+rVV10", "program": "dft", "known_error": "In our tests on 74 crystals, 83 quadrupole couplings of various elements lay typically 10% from the measured ones, and within 25% four times in five, though small ones can be far off."}, "notes": ["The gradients are for atoms at rest. Vzz is the tensor's principal value of largest size. A coupling is the size of eQVzz/h, for the isotope's tabulated quadrupole moment Q (Stone, IAEA, INDC(NDS)-0833, 2021). A site's number counts its element's sites in the structure's order.", "Spin–orbit coupling is left out, which can move the gradients at and beside Sb. In our tests it moved some heavy elements' by next to nothing, and Bi's in Bi₂Se₃ by over half."], "caution": "Some of these results are doubtful; see the notes after them.", "structure": {"cell": {"a": 13.622, "b": 4.22, "c": 9.536, "beta": 119}, "sites": [["Ca", "2a", 0, 0, 0], ["Ca", "4i", 0.3747, 0, 0.3032], ["Zn", "4i", 0.3058, 0, 0.6397], ["Sb", "4i", 0.0841, 0, 0.39], ["Sb", "4i", 0.3053, 0, 0.9206]], "relaxed_in": "r²SCAN+rVV10", "starting_structure": "a calculated one from the Alexandria database"}, "values": {"sites": {"Ca1": {"Vzz_1e21_V_per_m2": 1.41, "asymmetry": 0.69, "isotope": "43Ca", "quadrupole_coupling_size_MHz": 1.39, "highest_NQR_line_MHz": 0.284}, "Ca2": {"Vzz_1e21_V_per_m2": 1.56, "asymmetry": 0.12, "isotope": "43Ca", "quadrupole_coupling_size_MHz": 1.54, "highest_NQR_line_MHz": 0.329}, "Zn": {"Vzz_1e21_V_per_m2": 0.92, "asymmetry": 0.93, "isotope": "67Zn", "quadrupole_coupling_size_MHz": 2.71, "highest_NQR_line_MHz": 0.725}, "Sb1": {"Vzz_1e21_V_per_m2": 8.17, "asymmetry": 0.55, "Vzz_axis": "at 52° to its shortest bond (to Zn)", "isotope": "121Sb", "quadrupole_coupling_size_MHz": 107, "highest_NQR_line_MHz": 30.6}, "Sb2": {"Vzz_1e21_V_per_m2": -27.7, "asymmetry": 0.86, "Vzz_axis": "at 70° to its shortest bond (to Zn)", "isotope": "121Sb", "quadrupole_coupling_size_MHz": 364, "highest_NQR_line_MHz": 98.4}}}, "ground_state": {"method": "r²SCAN+rVV10", "program": "dft", "energy_above_hull_meV_per_atom": 117, "magnetic_order": "none"}, "notes_on_the_results": {"notes": ["By Löwdin's projections, Sb1's p orbital along the axis of Vzz holds 1.38 electrons, and the two across it 1.47 each on average; Sb2's p orbital along the axis of Vzz holds 1.50 electrons, and the two across it 1.22 each on average. These counts move charge from anions to cations, so they compare only between sites with like neighbours, and to about 0.03 electron. In our tests such counts followed large changes of a gradient, but not always those of about 10%.", "At Ca1, Ca2 and Zn, a coarser mesh of k-points may change the gradient by up to a quarter, or by 0.04 × 10²¹ V/m² where it is small.", "Where the asymmetry is near 1, Vzz's sign and axis say little.", "The remaining notes are on the crystal's structure and ground state.", "Another structure of this formula, one from Alexandria in space group C2/m too but with its atoms arranged differently, lies 95 meV per atom below the crystal."]}, "run_times": {"this_property": ["r²SCAN+rVV10 single point with electric field gradients, 2 runs (9 atoms): 36 s (800 k-points) and 55 s (1,701 k-points) on 16 vCPUs (Intel Xeon).", "r²SCAN+rVV10 single point (9 atoms, 400 k-points): 18 s on 16 vCPUs (Intel Xeon).", "Together these used 29 vCPU-minutes."]}}